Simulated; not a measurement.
{"formula": "AgNb4O9(AsO4)", "space_group": "Cmcm", "property": "spin–orbit splittings at the band edges", "method": {"name": "r²SCAN with spin–orbit coupling", "program": "dft", "known_error": "In our tests on 11 semiconductors with no atom heavier than tellurium, r²SCAN's split-off energies were typically 5% under the measured ones (in Carrier and Wei, arXiv:cond-mat/0403409), while its gaps are usually too narrow, and its spin splittings have had only one test against measurement (Sakano et al., arXiv:1205.3005)."}, "notes": ["The bands, and so the gap, were made self-consistent with spin–orbit coupling, with no atom moved.", "The crystal has an inversion, which with time reversal keeps every level twofold, so no band's spins are split.", "Coordinates of k are in the reciprocal axes of the conventional cell.", "The remaining notes are on the crystal's structure and ground state.", "r²SCAN puts Cu's and Ag's filled d levels too high, so such a compound's gap is typically 0.8 to 1.5 eV too narrow, and can close."], "values": {"r²SCAN_gap_without_the_coupling_eV": 2.79, "r²SCAN_gap_with_the_coupling_eV": 2.7, "valence_top_at": "near k = (0, 0.67, 0)", "conduction_bottom_at": "zone-boundary point k = (0, 1, 0)", "valence_spin_splitting_meV": 0, "valence_spin_splitting_coefficient_α_eV_Å": 0, "conduction_spin_splitting_meV": 0, "conduction_spin_splitting_coefficient_α_eV_Å": 0}, "structure": {"cell": {"a": 10.446, "b": 10.472, "c": 10.043}, "sites": [["Ag", "4c", 0, 0.047, 0.25], ["Nb", "8e", 0.3204, 0, 0], ["Nb", "8g", 0.1727, 0.7689, 0.25], ["As", "4c", 0, 0.3421, 0.25], ["O", "4c", 0, 0.8345, 0.25], ["O", "8f", 0, 0.4331, 0.1104], ["O", "8g", 0.126, 0.2415, 0.25], ["O", "16h", 0.1521, 0.3452, 0.6111], ["O", "16h", 0.216, 0.0813, 0.6166]], "relaxed_in": "r²SCAN", "starting_structure": "a guess, made by putting other elements into another crystal's structure, and relaxing or resizing it with learned potentials"}, "ground_state": {"method": "r²SCAN", "program": "dft", "energy_above_hull_meV_per_atom": 6, "magnetic_order": "none"}, "notes_on_the_results": {"notes": ["Without the coupling, neither edge is a threefold level that lies clear of the other bands, so no split-off energy is given.", "The remaining notes are on the crystal's structure and ground state.", "The crystal's relaxation began in space group Cmc2_1 with 38 atoms in the primitive cell, and ended within 0.03 Å of the higher symmetry of space group Cmcm."]}, "run_times": {"this_property": ["r²SCAN+SOC single point with band energies (38 atoms, 3×3×3 k-mesh, with a search for the band edges over many further k-points): 50 s on 16 vCPUs (AMD EPYC)."]}}